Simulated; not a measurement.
{"formula": "BaY2ZnO5", "space_group": "Pnma", "property": "the electronic and static permittivities, Born charges and optical vibrations at Γ", "method": {"name": "the dielectric response, starting from the crystal as relaxed in r²SCAN0", "program": "our DFT code", "run_in": "r²SCAN0", "by_quantity": ["birefringence: r²SCAN0, of the electrons alone, at long wavelengths; in size", "refractive index: r²SCAN0, of the electrons alone, at long wavelengths"], "in_general": "Perturbation theory gives the electronic permittivity and, except in most magnets, the Born charges. Where it can't take the ground state's functional, another stands in. Harmonic vibrations give the ions' part. Against measurements, r²SCAN's electronic permittivity was typically 5% off (HSE06's 2%), at worst 31% high or 66% low, and the top frequency 3%. Across 120 crystals, r²SCAN's static permittivity was typically 4% off below 20, and 21% above. Our DFT code gives the electrons' response and force constants. A repeat uses VASP. Our own scripts take slopes where runs give only forces or Berry phases, impose symmetry and sum rules, find the modes, and apply Gonze and Lee's formulas.", "caveats": ["Our DFT code calculated the response to a field and the vibrations at Γ by perturbation theory in r²SCAN0, for the relaxed crystal. The force constants come from a coarser k-mesh than usual, and are corrected by the change that r²SCAN shows between the two. The field's k-mesh was a little too coarse. So the response is corrected by two thirds of the change that r²SCAN shows from that mesh to a converged one, since HSE06's electronic permittivity changed by about that share in our tests.", "Those differ slightly, which adds to the error of any difference between the runs, and can by itself fail a check."]}, "structure": {"cell": {"a": 12.276, "b": 5.683, "c": 7.044}, "sites": [["Ba", "4c", 0.1004, 0.25, 0.0768], ["Y", "4c", 0.208, 0.25, 0.6201], ["Y", "4c", 0.4257, 0.25, 0.899], ["Zn", "4c", 0.3497, 0.25, 0.309], ["O", "4c", 0.3992, 0.25, 0.5738], ["O", "8d", 0.066, 0.5032, 0.6656], ["O", "8d", 0.2251, 0.4981, 0.3579]], "relaxed_in": "r²SCAN0", "starting_structure": "a measured one from the Crystallography Open Database"}, "values": {"electronic_permittivity": 3.8, "static_permittivity": 17.8, "refractive_index": 1.95, "birefringence": 0.016, "lowest_optical_vibration_at_Γ_in_cm⁻¹": 61, "highest_vibration_at_Γ_without_the_longitudinal_shift_in_cm⁻¹": 626, "highest_vibration_at_Γ_with_the_longitudinal_shift_in_cm⁻¹": 627}, "notes_on_the_results": {"notes": ["Our DFT code calculated the response to a field and the vibrations at Γ by perturbation theory in r²SCAN0, for the relaxed crystal. The force constants come from a coarser k-mesh than usual, and are corrected by the change that r²SCAN shows between the two. The field's k-mesh was a little too coarse. So the response is corrected by two thirds of the change that r²SCAN shows from that mesh to a converged one, since HSE06's electronic permittivity changed by about that share in our tests. Uncorrected, its mean is 3.77.", "Electronic permittivity ε∞, with the ions held: 3.84 along a, 3.79 along b and 3.77 along c, with a mean of 3.80. Well below the gap and above the vibrations, the mean gives a refractive index of 1.950, and the birefringence is 0.016.", "Born charges in e, as means over directions, with their range over an element's sites: Ba +2.73, Y +3.65 to +3.73, Zn +2.09, O −2.47 to −2.41.", "Static permittivity, with the ions free and the cell held: 16.9 along a, 19.1 along b and 17.3 along c, with a mean of 17.8. Of the 14.0 that the ions add to the mean, 1.95 comes from the vibration at 317 cm⁻¹ (kinetic energy 57% O and 41% Y), 1.43 from that at 103 cm⁻¹ (51% Ba, 34% O and 12% Y) and 1.34 from that at 229 cm⁻¹ (92% O). The lowest vibration that adds 0.1 or more is at 77 cm⁻¹ (85% Ba and 12% Y), and adds 0.13. The polar vibrations' mean frequency, weighted by what each adds and taken over inverse squares, is 164 cm⁻¹.", "Optical vibrations at Γ, without the longitudinal shift, run from 61 to 626 cm⁻¹, and number 105. The lowest one's kinetic energy is 33% Y, 30% Ba, 25% O and 12% Zn, and the highest one's 99% O. With the field that a long polar wave brings, the highest frequency in any direction is 627 cm⁻¹, and that vibration's kinetic energy is 90% O."]}, "run_times": {"this_calculation": ["Our DFT code, r²SCAN0 DFPT Γ-point phonons with their ground state (36 atoms, 8 k-points): 92 min on 16 vCPUs (AMD EPYC).", "Our DFT code, r²SCAN DFPT Γ-point phonons with their ground state, 2 runs (36 atoms): 1.7 min (8 k-points) and 2.5 min (24 k-points) on 16 vCPUs.", "Our DFT code, r²SCAN0 single point (36 atoms, 6 k-points): 22 s on 16 vCPUs (Intel Xeon).", "Our DFT code, r²SCAN0 DFPT permittivity and Born charges with their ground state (36 atoms, 6 k-points): 10 min on 16 vCPUs (AMD EPYC).", "Our DFT code, r²SCAN DFPT permittivity and Born charges with their ground state (36 atoms, 6 k-points): 89 s on 16 vCPUs (AMD EPYC).", "Our DFT code, r²SCAN DFPT permittivity and Born charges with their ground state (36 atoms, 24 k-points, further k-points of its own for the field's response): 47 s on 16 vCPUs (AMD EPYC).", "Together these used 29 vCPU-hours."]}}